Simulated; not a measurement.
{"formula": "NbPd2Au", "space_group": "Pmmn", "property": "Mössbauer parameters", "of": {"nucleus": "197Au"}, "method": {"name": "r²SCAN", "program": "dft", "known_error": "Those of linear gold(I) were 11 to 38% too small, and those of square-planar gold(III) up to 1.9 mm/s off, most of all where the measured one is near zero."}, "notes": ["Spin–orbit coupling is left out, which can move the gradients at and beside Au. In our tests it moved some heavy elements' by next to nothing, and Bi's in Bi₂Se₃ by over half.", "The line was fitted to shifts from −1.47 to +2.45 mm/s, so one outside that range may be further off."], "structure": {"origin_choice": 2, "cell": {"a": 4.699, "b": 5.574, "c": 4.862}, "sites": [["Nb", "2a", 0.25, 0.25, 0.1635], ["Pd", "4e", 0.25, 0.5009, 0.6652], ["Au", "2b", 0.25, 0.75, 0.1614]], "relaxed_in": "r²SCAN", "starting_structure": "a calculated one from the Alexandria database"}, "values": {"sites": {"Au": {"isomer_shift_mm_per_s": null, "quadrupole_splitting_mm_per_s": 1.42, "Vzz_1e21_V_per_m2": 12.6, "asymmetry": 0.61, "Vzz_axis": "along b (towards a neighbouring Nb)"}}}, "ground_state": {"method": "r²SCAN", "program": "dft", "energy_above_hull_meV_per_atom": 15, "magnetic_order": "none"}, "notes_on_the_results": {"notes": ["The parameters are for atoms at rest. Velocities are for the γ ray of 77.3 keV. The splitting has the sign of eQVzz, for the ground level's tabulated quadrupole moment Q of +547 mb (Stone, IAEA, INDC(NDS)-0833, 2021).", "At Au the isomer shift comes out as +3.87 mm/s.", "By Löwdin's projections in the DFT code, Au's d orbitals hold 9.55 electrons, and dxy + dx²−y² − (dxz + dyz)/2 − dz² is +0.04, with z along the axis of Vzz. These counts move charge from anions to cations, so they compare only between sites with like neighbours, and to about 0.03 electron. A positive imbalance makes Vzz more positive, but uneven p orbitals, which aren't counted, often outweigh it.", "The isomer shift is against a source in Pt, from the density at the nucleus by a straight line that is fitted to the measured shifts of 12 sites. It misses those by nearly a fifth of their range, so the shift isn't given as a value."]}, "run_times": {"this_property": ["r²SCAN single point with electric field gradients (8 atoms, 3,120 k-points): 76 s on 4 vCPUs (Intel Xeon).", "r²SCAN single point with electric field gradients on a coarser k-mesh as a check (8 atoms, 1,440 k-points): 90 s on 4 vCPUs (Intel Xeon).", "r²SCAN single point (8 atoms, 672 k-points): 37 s on 4 vCPUs (AMD EPYC).", "Together these used 14 vCPU-minutes."]}}